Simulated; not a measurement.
{"formula": "IOF3", "space_group": "P2_12_12_1", "property": "surface energy and band edges", "of": {"face": "(0 0 1)", "termination": "F, with F at 0.40 Å and I at 1.44 Å beneath it as cut"}, "method": {"name": "r²SCAN+rVV10 on a slab, with HSE06 for the band edges that are marked so", "program": "dft", "known_error": "In our tests on ten faces, ionisation energies were on average 0.4 eV off in HSE06 and 0.8 in r²SCAN, and up to 1.1 and 1.7 too low (MgO), and seven faces' affinities 0.3 and 0.4 eV off on average, and up to 0.9 and 1.2; the surface energy is untested."}, "notes": ["Layers, chains or molecules can stay where the learned potential left them, with forces under the limit, so the outer atoms' moves are unsure.", "The cut breaks no bond between nearest neighbours.", "The slab is bare and stoichiometric. A learned potential (PET-OMat) chose its cut and starting positions, from which r²SCAN+rVV10 relaxed it, with its middle held. A reconstruction may have been missed.", "The remaining notes are on the crystal's structure and ground state.", "The gap of a halide in r²SCAN+rVV10 is typically 25 to 35% too narrow, by our tests.", "With spin–orbit coupling a gap in r²SCAN+rVV10 is usually too narrow, so it needn't be nearer the real one than the gap without."], "caution": "The crystal's structure or ground state is in some doubt; see the notes after the results.", "values": {"surface_energy_J_per_m2": 0.18, "ionisation_energy_eV": 8.98, "electron_affinity_eV": 5.01, "ionisation_energy_hse06_eV": 9.67, "electron_affinity_hse06_eV": 4.82, "gap_at_face_eV": 3.97, "tensile_surface_stress_averaged_over_directions_N_per_m": 0.2, "outer_atoms_move_out_from_slab_middle_A": {"F": 0.01}}, "structure": {"cell": {"a": 4.954, "b": 5.37, "c": 11.132}, "sites": [["I", "4a", 0.1563, 0.0667, 0.0903], ["O", "4a", 0.1854, 0.6578, 0.5315], ["F", "4a", 0.0335, 0.2813, 0.2197], ["F", "4a", 0.038, 0.0081, 0.6839], ["F", "4a", 0.1787, 0.1222, 0.4611]], "relaxed_in": "r²SCAN+rVV10", "starting_structure": "a calculated one from the Materials Project", "slab": {"atoms": 60, "thickness_A": 33.4, "surface_cell": {"a": 4.95, "b": 5.37, "gamma": 90.0}}}, "ground_state": {"method": "r²SCAN+rVV10", "program": "dft", "energy_above_hull_meV_per_atom": 6, "magnetic_order": "none"}, "notes_on_the_results": {"notes": ["The values leave out spin–orbit coupling, which takes the crystal's gap from 3.97 to 3.65 eV, and can move both band edges.", "The remaining notes are on the crystal's structure and ground state.", "Learned potentials relaxed some other structures of this formula and put them higher, and DFT didn't calculate them, so one may still be lower."]}, "run_times": {"this_property": ["The learned potential PET-OMat, first guess at the structure, which DFT may not use (20 atoms): 18 s on 4 vCPUs (AMD EPYC).", "The learned potential PET-OMat, screening and relaxations of candidate slabs, 3 runs (at most 128 atoms): from 80 s (1 face) to 11 min (14 faces) on 16 vCPUs (AMD EPYC), summing to 15 min.", "r²SCAN+rVV10 relaxation in a fixed cell, 6 runs (cell with vacuum): from 48 s (40 atoms, 12 k-points, 7 steps) to 3.1 min (100 atoms, 8 k-points, 7 steps) on 16 vCPUs (Intel Xeon), summing to 8.6 min.", "r²SCAN+rVV10 single point, 9 runs (cell with vacuum): from 15 s (60 atoms, 3 k-points) to 96 s (100 atoms, 10 k-points) on 16 vCPUs, summing to 5.4 min.", "r²SCAN+rVV10 single point, 3 runs (20 atoms): from 20 s to 49 s (both of those: 50 k-points) on 4 vCPUs (Intel Xeon), summing to 1.8 min.", "r²SCAN+rVV10 single point with band energies, 3 runs (cell with vacuum): from 80 s (60 atoms, 10 k-points, bands at 18 k-points) to 3.7 min (100 atoms, 10 k-points, bands at 18 k-points) on 16 vCPUs (Intel Xeon), summing to 7.8 min.", "r²SCAN+rVV10 single point with band energies, 2 runs (20 atoms, bands at 1 k-point): 18 s (18 k-points) and 22 s (24 k-points) on 4 vCPUs (Intel Xeon).", "HSE06 single point with band energies (20 atoms, 18 k-points, bands at 2 k-points): 53 s on 16 vCPUs (Intel Xeon).", "HSE06 single point, 3 runs (cell with vacuum): from 53 s (40 atoms, 9 k-points) to 1.8 min (40 atoms, 6 k-points) on 16 vCPUs (Intel Xeon), summing to 4.1 min.", "Together these used 11 vCPU-hours.", "These runs were for 3 cuts of its faces together."]}}